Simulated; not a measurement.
{"formula": "Ca2MnO4", "space_group": "I4_1/acd", "property": "surface energy and band edges", "of": {"face": "(0 0 1)", "termination": "O, with Ca at 0.15 Å beneath it as cut"}, "method": {"name": "r²SCAN+U (U = 1.7 eV on Mn) on a slab, with HSE06 for the band edges that are marked so", "program": "dft", "known_error": "Magnets with a gap are untested, and on ten faces of other crystals ionisation energies were on average 0.8 eV too low in r²SCAN and 0.4 eV off in HSE06, and up to 1.7 and 1.1 too low. No slab in those tests had a U."}, "notes": ["The slab was started in the crystal's magnetic order, and no other was tried at the face.", "The moments are sizes, for each element's outermost atoms, however deep those lie. Each is within a sphere whose radius is about 0.4 of its atom's shortest bond, so a change in that bond at the face changes the value by that alone.", "The cut breaks 15.0 Ca–O (2.30 Å) bonds per nm², for the two new faces together.", "With a U, the d or f electrons at a face may have several states, and no other was sought.", "The slab is bare and stoichiometric. A learned potential (PET-OMat) chose its cut and starting positions, from which r²SCAN+U relaxed it, with its middle held. A reconstruction may have been missed.", "The remaining notes are on the crystal's structure and ground state.", "In our tests on oxides, the gap in r²SCAN with a U missed measured ones by 0.5 eV on average, and was about as often too wide as too narrow.", "r²SCAN+U can choose the wrong magnetic order, or give one to a crystal that really has none."], "structure": {"origin_choice": 2, "cell": {"a": 5.169, "c": 24.134}, "sites": [["Ca", "16d", 0, 0.25, 0.0507], ["Mn", "8a", 0, 0.25, 0.375], ["O", "16d", 0, 0.25, 0.2945], ["O", "16f", 0.2053, 0.4553, 0.125]], "relaxed_in": "r²SCAN+U (U = 1.7 eV on Mn)", "starting_structure": "a calculated one from the Materials Project", "slab": {"atoms": 56, "thickness_A": 24.1, "surface_cell": {"a": 5.17, "b": 5.17, "gamma": 90.0}}}, "values": {"surface_energy_J_per_m2": 0.88, "ionisation_energy_eV": 4.43, "electron_affinity_eV": 2.81, "ionisation_energy_hse06_eV": 5.11, "electron_affinity_hse06_eV": 2.4, "gap_at_face_eV": 1.62, "tensile_surface_stress_averaged_over_directions_N_per_m": 2.1, "outer_atoms_move_out_from_slab_middle_A": {"O": 0.01}, "moment_within_spheres_of_topmost_atoms_μB": {"Mn": 2.51}, "their_moment_within_spheres_in_the_crystal_μB": {"Mn": 2.5}}, "ground_state": {"method": "r²SCAN+U", "program": "dft", "energy_above_hull_meV_per_atom": 0, "magnetic_order": "antiferromagnetic"}, "run_times": {"this_property": ["The learned potential PET-OMat, first guess at the structure, which DFT may not use (28 atoms): 16 s on 4 vCPUs (AMD EPYC).", "The learned potential PET-OMat, screening and relaxations of candidate slabs, 4 runs: from 56 s (at most 96 atoms, 1 face) to 4.0 min (at most 200 atoms, 7 faces) on 16 vCPUs, summing to 10 min.", "r²SCAN+U relaxation in a fixed cell, 6 runs (spin-polarised, cell with vacuum): from 14 s (28 atoms, 16 k-points, 4 steps) to 6.4 min (112 atoms, 8 k-points, 6 steps) on 16 vCPUs, summing to 18 min.", "r²SCAN+U single point, 8 runs (spin-polarised, cell with vacuum): from 20 s (28 atoms, 16 k-points) to 3.3 min (112 atoms, 8 k-points) on 16 vCPUs, summing to 12 min.", "r²SCAN+U single point, 4 runs (28 atoms, spin-polarised): from 14 s (9 k-points, cell with vacuum) to 27 s (40 k-points) on 4 vCPUs (AMD EPYC), summing to 92 s.", "r²SCAN+U single point with band energies, 3 runs (spin-polarised, cell with vacuum): from 2.7 min (56 atoms, 16 k-points, bands at 38 k-points) to 12 min (112 atoms, 8 k-points, bands at 22 k-points) on 16 vCPUs, summing to 19 min.", "r²SCAN+U single point with band energies (28 atoms, 25 k-points, bands at 1 k-point, spin-polarised): 11 s on 4 vCPUs (AMD EPYC).", "HSE06 single point with band energies (28 atoms, 25 k-points, bands at 1 k-point, spin-polarised): 29 s on 16 vCPUs (Intel Xeon).", "HSE06 single point, 3 runs (spin-polarised, cell with vacuum): from 2.0 min (28 atoms, 9 k-points) to 6.1 min (84 atoms, 3 k-points) on 16 vCPUs (Intel Xeon), summing to 13 min.", "Together these used 19 vCPU-hours.", "These runs were for 3 cuts of its faces together."]}}